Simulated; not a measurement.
{"formula": "Cs3Ho2TmSe6", "space_group": "C2/m", "property": "refractive index and optical absorption", "method": {"name": "r²SCAN+rVV10 by independent particles, moved to HSE06's gap, without excitons, local fields, phonons or spin–orbit coupling", "program": "our DFT code", "known_error": "We have no test with 4f electrons held in the core, and in our tests on 54 other crystals with direct gaps over 1.2 eV, it missed the refractive index measured below the gap by 3% on average."}, "notes": ["The 4f electrons of Ho and Tm are held in the core, so every transition from or to them is missing, and the real crystal can absorb light below these onsets.", "The onsets share the error of HSE06's gap. In our tests on six semiconductors with 4f electrons in the core, HSE06's gap was narrower than the measured one, mostly an edge of absorption, by 0.35 eV on average and by up to 0.6.", "Coordinates of k are in the reciprocal axes of the conventional cell.", "The remaining notes are on the crystal's structure and ground state.", "Ho and Tm are calculated as trivalent, with their 4f electrons held in the core, so those moments and levels are left out. Their PAW files are pslibrary's, regenerated with an added f projector that was set by agreement with VASP.", "Tm's empty 4f level may really lie below the conduction band, and narrow the gap.", "The gap in r²SCAN+rVV10 is usually too narrow, unless a real 4f level lies inside it."], "values": {"refractive_index_at_long_wavelengths": 2.28, "electronic_permittivity": 5.21, "refractive_index_at_589_nm": 2.42, "refractive_index_at_589_nm_by_polarisation": {"perpendicular to the ab plane": 2.36, "along b": 2.45, "along a": 2.45}, "birefringence_at_long_wavelengths": 0.063, "birefringence_at_589_nm": 0.088, "abbe_number": 12, "onset_of_direct_absorption_at_1_per_μm_eV": 3.37, "onset_above_band_gap_eV": 0.8, "onset_of_direct_absorption_at_10_per_μm_eV": 3.46, "direct_absorption_at_589_nm_per_μm": 0, "efficiency_of_an_ideal_solar_cell_0.5_μm_thick_by_direct_absorption_percent": 1.4}, "structure": {"cell": {"a": 7.224, "b": 12.515, "c": 8.646, "beta": 106.17}, "sites": [["Cs", "2a", 0, 0, 0], ["Cs", "4g", 0, 0.3327, 0], ["Ho", "4h", 0, 0.1666, 0.5], ["Tm", "2d", 0, 0.5, 0.5], ["Se", "4i", 0.2306, 0, 0.6855], ["Se", "8j", 0.2274, 0.3344, 0.6852]], "relaxed_in": "r²SCAN+rVV10", "starting_structure": "a calculated one from the Alexandria database"}, "ground_state": {"method": "r²SCAN+rVV10", "program": "our DFT code", "energy_above_hull_meV_per_atom": 2, "magnetic_order_without_4f_moments": "none"}, "notes_on_the_results": {"notes": ["Every transition is moved up by 0.52 eV, which makes the least direct gap 3.06 eV, as in HSE06. The band gap in HSE06 is 2.57 eV, and without phonons nothing is absorbed between the two.", "The transition across r²SCAN+rVV10's least direct gap, at a point near k = (0.51, 0.3, −0.45), is forbidden or nearly so: its Kane energy 2|p|²/m is under 0.01 eV. The first transition at that point whose mean Kane energy is 1 eV or more lies 0.41 eV higher.", "Direct absorption that is under 1 per μm, but can still matter in a thick piece, begins at the least direct gap of 3.06 eV.", "The polarisations' onsets lie close together: their spread, from where one reaches 1 per μm to where all do, is 0.02 eV.", "Up to 10 eV, the mean ε₂, smoothed by 0.1 eV, has peaks of 7.0 at 4.2 eV and 8.3 at 7.3 eV.", "Sunlight (AM1.5G) offers 5.4 mA/cm² above the band gap of 2.57 eV, of which a film 500 nm thick on a mirror, with no reflection at its front, absorbs 0.7 by direct transitions. With only the radiative loss of a perfect absorber with that gap, a film's efficiency would be 1.4%. With so indirect a gap a real film also absorbs with a phonon's help, as silicon does, and could be far more efficient."]}, "run_times": {"this_property": ["Our DFT code, HSE06 single point with band energies (12 atoms, 30 k-points, bands at 4 k-points): 5.1 min on 16 vCPUs (Intel Xeon).", "Our DFT code, r²SCAN+rVV10 single point with independent-particle optics (12 atoms, 48 k-points, 159 bands, k·p interpolation between the k-points): 2.2 min on 4 vCPUs (Intel Xeon).", "Our DFT code, r²SCAN+rVV10 single point with independent-particle optics (12 atoms, 48 k-points, 1 k-point for the optics, 43 empty bands): 46 s on 4 vCPUs (Intel Xeon).", "Together these used 93 vCPU-minutes."]}}